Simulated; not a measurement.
{"formula": "Cs3CaIn3I8", "space_group": "R-3m", "property": "orbital make-up of the electronic states", "method": {"name": "r²SCAN+rVV10, with Löwdin's projections of the states", "program": "our DFT code", "known_error": "In our tests on 61 crystals, our DFT code and VASP agreed within 0.05 eV on a centre and 1 point on a share nine times in ten, but another choice of orbitals often changes a share by 10 to 60% of itself, and typically moves a centre by 0.1 eV, or by 0.3 for an early metal's d and 0.7 for a metal's p."}, "notes": ["Our DFT code projects the states on free atoms' orbitals, made orthogonal by Löwdin's method, and our own script averages over energy, so counts and shares are approximate.", "A shell's centre is the mean energy of the middle 80% of its filled states, over all its element's atoms, and its marks are the means around their 10% and 90% points. Its count includes its share of the bonds, so a formally empty shell has one too.", "Energies are from the valence-band top, and states are counted down to −17 eV. A shell may have gaps between its marks, so its centre is a mean and needn't be a level. Weight in a distant band can pull a mark far out, and the centre too.", "The shares of the highest filled and the lowest empty state are means over any states that are degenerate with them. Those within 0.3 eV can differ, since a flatter band nearby can outweigh that state.", "The rest of the states lies in shells that aren't named, such as most elements' outer s, or in no orbital, as between the atoms. Most metals' empty p shells aren't projected on, so their neighbours' counts and shares take in part of that weight.", "The empty d shell of Ca is projected on for the shares, and not for the counts.", "The empty d shell of Cs isn't projected on, so the other atoms' shares take in part of that weight.", "The d shell of Ca is wide enough to take in part of the neighbours' states, so its weight in the filled states can be too high.", "These states are calculated without spin–orbit coupling, which would split Cs 5p, I 5p and In 5p.", "The remaining notes are on the crystal's structure and ground state.", "The gap of a halide in r²SCAN+rVV10 is typically 25 to 35% too narrow, by our tests."], "values": {"filled_shells": {"Cs 5p": {"electrons_per_atom": 6.0, "centre_eV": -8.14, "lower_mark_eV": -8.2, "upper_mark_eV": -8.1}, "In 5s": {"electrons_per_atom": 2.0, "centre_eV": -2.54, "lower_mark_eV": -4.0, "upper_mark_eV": -0.1}, "In 5p": {"electrons_per_atom": 0.9, "centre_eV": null, "lower_mark_eV": null, "upper_mark_eV": -1.7}, "I 5p": {"electrons_per_atom": 5.5, "centre_eV": -1.8, "lower_mark_eV": -2.9, "upper_mark_eV": -0.9}}, "shares_within_0.3_eV_of_the_valence_band_top_percent": {"I 5p": 57, "In 5s": 38, "Ca 3d": 1, "the rest": 3}, "shares_within_0.3_eV_of_the_conduction_band_bottom_percent": {"In 5p": 72, "I 5p": 4, "Ca 3d": 1, "the rest": 23}, "shares_of_the_highest_filled_state_percent": {"I 5p": 60, "In 5s": 37, "the rest": 2}, "shares_of_the_lowest_empty_state_percent": {"In 5p": 70, "I 5p": 3, "the rest": 28}}, "structure": {"cell": {"a": 9.923, "c": 26.451}, "sites": [["Cs", "9d", 0.5, 0, 0.5], ["Ca", "3a", 0, 0, 0], ["In", "9e", 0.5, 0, 0], ["I", "6c", 0, 0, 0.2593], ["I", "18h", 0.1519, 0.8481, 0.0674]], "relaxed_in": "r²SCAN+rVV10", "starting_structure": "a calculated one from the Alexandria database"}, "ground_state": {"method": "r²SCAN+rVV10", "program": "our DFT code", "energy_above_hull_meV_per_atom": 75, "magnetic_order": "none"}, "notes_on_the_results": {"notes": ["Part of In 5p lies far down, among the s bands, which pull its lower mark down to −12.0 eV, and can pull its centre too, which comes out at −3.43 eV, so neither is given as a value.", "The highest energy at which Cs 5p holds most of the states is −8.02 eV, and the next band begins 3.95 eV above that."]}, "run_times": {"this_property": ["Our DFT code, r²SCAN+rVV10 single point with density of states, 2 runs (15 atoms, 3×3×3 k-mesh, 7×7×7 k-mesh for the density of states): 56 to 57 s each on 16 vCPUs (Intel Xeon).", "Of these, the runs added for the analysis of the shells (methods run: r²SCAN+rVV10) used 15 vCPU-minutes.", "Of these, the runs added for the analysis of the band edges (methods run: r²SCAN+rVV10) used 15 vCPU-minutes.", "A calculation may also rest on runs that weren't added for it."]}}